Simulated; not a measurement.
{"film": "amorphous In–Ga–Zn oxide (In:Ga:Zn = 2:3:1)", "defect": "one H in an oxygen vacancy", "method": "Plane-wave PAW DFT in VASP 6.6.1, with the potentials In_d, Ga_d_GW, Zn, O and H, at 450 eV, in a periodic amorphous cell of about 72 metal atoms, made self-consistent at the one k-point (¼, ¼, ¼). Each run begins with a rough one in PBEsol, which in a charged cell gives a BRMIX warning, as it starts from neutral atoms. Every run is a single point at a structure that r²SCAN relaxed in our DFT code, in a cell that a learned potential had quenched. A defect's structure is a minimum from a search about one site. It needn't be the lowest there, nor its charge the stable one. The cell has one defect for about 100 O, and a uniform background cancels any charge. Its O are matched to the perfect film's by the least movement, which also names any vacant site, and a distance from the defect is from the nearest of that site and its H. r²SCAN and LAK are meta-GGAs, and HSE06 is a screened hybrid. A hyperfine coupling, as ESR or ENDOR sees it, is between the cell's one unpaired electron and a nucleus, with the atoms at rest, scalar relativity and no spin–orbit coupling. It has an isotropic (Fermi contact) part and a dipolar one, and its principal values include both. The core's polarisation is included for O, and left out for the metals. The nuclear g-factors are 5.586 for ¹H, −0.758 for ¹⁷O, 1.231 for ¹¹⁵In, 1.344 for ⁶⁹Ga and 0.350 for ⁶⁷Zn, from PySCF's table. An atom's spin is that within its own sphere, so the atoms' spins add up to less than one, and H's small sphere holds only about 37% of a neutral H atom's. The spread is the share of the atoms over which the spin lies, by the participation ratio of their spins' sizes. The pattern's standard deviation is that in field of all the ESR lines together, resolved splittings included, from the couplings of all the cell's In, Ga and H, taken as those isotopes, over all directions, at a g of 2 and in a much greater field. It isn't one line's width, and where one nucleus gives most of it, ESR may see separate lines. In, Ga and Zn count as bonded to O within 2.65, 2.35 and 2.5 Å, and to H within 2.45, 2.2 and 2.25, and H to O within 1.3.", "film's_making": "The film is modelled by 8 cubic, periodic and stoichiometric cells of 174 atoms, with no surface and no hydrogen of their own. A learned potential cooled each from a melt, at 10 K/ps from 1,900 to 700 K, at no pressure. r²SCAN relaxed the cells to zero pressure, though a cube keeps a shear stress of about 1 GPa, and aged them: it put a vacancy (neutral, and +2) or a proton at each O, or a hydride beside each metal atom, relaxed, undid that and relaxed again, and kept any form that was over 0.04 eV lower with no O–O or metal–metal bond. A wider search can still find lower ones. A sputtered or ALD film isn't made so, and its structure may differ.", "known_errors": "Such a form is almost never the stable one, and many sites have none. Of about 2,100, 99% lay over the mean of the two neighbouring charges in HSE06, and a neutral H atom by 1.7 to 3.2 eV. In eight small radicals in r²SCAN, each element's largest principal values were on average within 3% of those of PySCF with all electrons. In another, whose spin lies in a p orbital of O, r²SCAN's isotropic part there was 50% too large, and HSE06's 4%. At a Zn with spin in its d shell, the core's term that is left out can exceed the isotropic coupling. In six defects' cells in r²SCAN, four k-points moved the largest isotropic coupling by at most 3%, though in three the gap closed, so a larger cell, which wasn't tried, might not hold the electron so. LAK's and HSE06's values are at r²SCAN's structure, and would differ at their own. No second code has repeated a film.", "lab_check": "Against the largest principal values at ten nuclei, of interstitial Zn in ZnSe, H in CaF₂, muonium in MgO and the radicals ZnH, GaO and InO, HSE06's median miss was 5%, with eight within 30%, which passes our bars of 15% and three quarters. r²SCAN's was 5%, and LAK's 6%. But the only Ga and In among them, in GaO and InO, were 46 and 68% too small in HSE06, 30 and 44% in r²SCAN, and 10 and 12% in LAK. We found no measured coupling of a vacancy, or in a film.", "series": "Hyperfine couplings: single H atoms in oxygen vacancies in amorphous In–Ga–Zn oxide (In:Ga:Zn = 2:3:1)", "cell": {"name": "cell 4, site 146", "atoms_with_no_defect": "In24 Ga36 Zn12 O102", "side_Å": 13.04, "film's_density_g/cm³": 5.81}, "charge": "0", "hydrogen_is": "H on metal", "metals_about_the_vacant_site_in_the_perfect_film": "In2Ga2", "atoms_within_4_Å_of_the_defect_or_described_below,_by_their_numbers_in_this_cell,_xyz_in_Å": "the vacant site: -0.24 -0.64 1.10; H 173: 0.00 0.00 0.00; Ga 59: 1.45 -0.48 0.02; In 17: 0.04 0.68 2.74; Ga 47: -2.22 -0.04 0.29; In 23: -0.96 -2.60 1.93; O 78: -1.59 1.67 -0.32; O 112: 1.98 -0.59 1.85; O 103: -1.70 -0.90 -1.37; O 124: -2.02 0.56 2.19; O 87: -2.68 -1.86 0.82; O 142: 2.54 1.06 -0.23; O 144: 1.80 -2.17 -0.70; O 110: -0.12 1.42 -2.71; Ga 33: -1.56 0.26 -2.77; Ga 46: -0.55 2.82 -1.44; O 134: 0.23 -0.67 4.34; O 160: 0.71 2.50 2.06; Zn 65: 2.13 -2.20 2.92; O 91: 0.74 -3.60 2.72; Ga 56: 2.20 2.59 0.93; O 102: -2.22 -2.22 3.57; O 130: 0.92 3.43 -0.48; Ga 32: 0.89 -3.02 -2.19; O 88: 0.82 -1.64 -3.42; Ga 28: 2.92 1.59 -2.01; O 76: -0.65 -3.68 -1.35; Ga 34: -1.51 -1.12 4.82; O 172: 2.92 -0.08 -2.73; In 1: -3.47 2.11 2.62; In 9: -4.09 -1.98 2.57", "about_this_form": ["In r²SCAN this form's highest filled level lies over the conduction edge or within 0.3 eV of it, so in a larger cell the band may take its electrons."], "electrons": "one more than O²⁻, OH⁻, H⁻ and H₂ need", "spin's_spread": {"r²SCAN": 0.051, "LAK": 0.043, "HSE06": 0.038}, "atom_with_the_most_spin_in_its_sphere": {"r²SCAN": "In 23", "LAK": "In 23", "HSE06": "In 23"}, "nuclei,_which_are_any_H_and_the_atoms_with_the_most_spin_or_contact_density": [{"nucleus": "¹H of atom 173", "neighbours_(and_how_many_O_each_metal_has)": "Ga at 1.53 Å (3 O); nearest O at 2.33 and 2.36 Å", "spin_in_s,_p_and_d": {"r²SCAN": "0.016 0.001 0.000", "LAK": "0.016 0.001 0.000", "HSE06": "0.015 0.001 0.000"}, "isotropic_coupling_MHz": {"r²SCAN": 65.6, "LAK": 65.0, "HSE06": 57.6}, "principal_values_MHz": {"r²SCAN": [62.8, 64.7, 69.4], "LAK": [62.0, 63.9, 69.2], "HSE06": [54.3, 56.4, 62.1]}}, {"nucleus": "¹¹⁵In of atom 23", "neighbours": "O at 2.10, 2.10, 2.13 and 2.17 Å; nearest metal In at 3.25 Å", "from_the_defect_Å": 2.25, "in_the_perfect_film": "O at 2.08, 2.09, 2.10, 2.15 and 2.20 Å; nearest metal Ga at 3.13 Å", "moved_from_there_Å": 0.08, "spin_in_s,_p_and_d": {"r²SCAN": "0.119 0.067 0.005", "LAK": "0.133 0.079 0.003", "HSE06": "0.142 0.069 0.008"}, "isotropic_coupling_MHz": {"r²SCAN": 3766, "LAK": 4051, "HSE06": 4074}, "principal_values_MHz": {"r²SCAN": [3695, 3700, 3903], "LAK": [3967, 3973, 4211], "HSE06": [3995, 4000, 4226]}}, {"nucleus": "¹⁷O of atom 87", "neighbours_(and_how_many_O_each_metal_has)": "Ga at 1.95 Å (5 O), In at 2.17 Å (4 O), In at 2.26 Å (5 O), In at 2.34 Å (6 O)", "from_the_defect_Å": 2.74, "in_the_perfect_film": "Ga at 1.98 Å (6 O), In at 2.15 Å (5 O), In at 2.23 Å (5 O), In at 2.29 Å (6 O)", "moved_from_there_Å": 0.05, "spin_in_s,_p_and_d": {"r²SCAN": "0.007 0.053 0.000", "LAK": "0.007 0.059 0.000", "HSE06": "0.008 0.056 0.000"}, "isotropic_coupling_MHz": {"r²SCAN": -61.4, "LAK": -64.3, "HSE06": -66.3}, "principal_values_MHz": {"r²SCAN": [-50.5, -50.9, -82.7], "LAK": [-53.3, -53.6, -86.0], "HSE06": [-54.4, -54.8, -89.8]}}, {"nucleus": "¹⁷O of atom 91", "neighbours_(and_how_many_O_each_metal_has)": "Ga at 1.89 Å (4 O), Zn at 1.98 Å (4 O), In at 2.13 Å (4 O), Ga at 2.18 Å (5 O)", "from_the_defect_Å": 3.51, "in_the_perfect_film": "Ga at 1.89 Å (4 O), Zn at 1.97 Å (4 O), In at 2.08 Å (5 O), Ga at 2.33 Å (5 O)", "moved_from_there_Å": 0.13, "spin_in_s,_p_and_d": {"r²SCAN": "0.009 0.044 0.000", "LAK": "0.009 0.049 0.000", "HSE06": "0.010 0.046 0.000"}, "isotropic_coupling_MHz": {"r²SCAN": -83, "LAK": -87, "HSE06": -90}, "principal_values_MHz": {"r²SCAN": [-74, -74, -100], "LAK": [-78, -78, -105], "HSE06": [-80, -81, -109]}}, {"nucleus": "¹¹⁵In of atom 17", "neighbours": "O at 2.05, 2.10, 2.14, 2.40 and 2.49 Å; nearest metal Ga at 3.15 Å", "from_the_defect_Å": 2.13, "in_the_perfect_film": "O at 2.05, 2.09, 2.11, 2.23 and 2.36 Å; nearest metal Ga at 3.10 Å", "moved_from_there_Å": 0.32, "spin_in_s,_p_and_d": {"r²SCAN": "0.024 0.008 0.003", "LAK": "0.021 0.008 0.003", "HSE06": "0.026 0.010 0.003"}, "isotropic_coupling_MHz": {"r²SCAN": 755, "LAK": 607, "HSE06": 743}, "principal_values_MHz": {"r²SCAN": [742, 744, 778], "LAK": [593, 595, 632], "HSE06": [728, 730, 771]}}, {"nucleus": "¹¹⁵In of atom 1", "neighbours": "O at 2.03, 2.07, 2.09, 2.16 and 2.49 Å; nearest metal Zn at 3.09 Å", "from_the_defect_Å": 4.51, "in_the_perfect_film": "O at 2.04, 2.07, 2.09, 2.09 and 2.32 Å; nearest metal Zn at 3.06 Å", "moved_from_there_Å": 0.17, "spin_in_s,_p_and_d": {"r²SCAN": "0.010 0.004 0.000", "LAK": "0.008 0.004 0.000", "HSE06": "0.009 0.004 0.000"}, "isotropic_coupling_MHz": {"r²SCAN": 299, "LAK": 234, "HSE06": 259}, "principal_values_MHz": {"r²SCAN": [295, 296, 307], "LAK": [230, 230, 242], "HSE06": [255, 255, 268]}}, {"nucleus": "¹¹⁵In of atom 9", "neighbours": "O at 2.07, 2.09, 2.13, 2.15 and 2.26 Å; nearest metal Zn at 3.16 Å", "from_the_defect_Å": 4.34, "in_the_perfect_film": "O at 2.07, 2.10, 2.12, 2.16 and 2.23 Å; nearest metal Zn at 3.13 Å", "moved_from_there_Å": 0.04, "spin_in_s,_p_and_d": {"r²SCAN": "0.006 0.000 0.000", "LAK": "0.005 0.000 0.000", "HSE06": "0.006 0.000 0.000"}, "isotropic_coupling_MHz": {"r²SCAN": 200, "LAK": 148, "HSE06": 178}, "principal_values_MHz": {"r²SCAN": [199, 200, 202], "LAK": [147, 148, 149], "HSE06": [177, 178, 180]}}], "ESR_pattern's_standard_deviation_mT": {"whole": {"r²SCAN": 396.9, "LAK": 421.8, "HSE06": 426.7}, "without_the_nucleus_that_adds_most": {"r²SCAN": 89.9, "LAK": 71.2, "HSE06": 85.2}}, "run_times": ["r²SCAN single point with spin, and hyperfine couplings, in VASP (174 atoms): 2,347 s on 16 vCPUs (AMD EPYC).", "LAK single point with spin, and hyperfine couplings, in VASP (174 atoms): 1,846 s on 16 vCPUs (Intel Xeon).", "HSE06 single point with spin, and hyperfine couplings, in VASP (174 atoms): 2,812 s on 32 vCPUs (Intel Xeon)."]}